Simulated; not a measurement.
{"formula": "Mg8IrPt2", "space_group": "C2/m", "property": "optical response and colour of a metal", "method": {"name": "r²SCAN", "program": "dft", "known_error": "In our tests on 21 metals, its reflectance near 633 nm missed the measured one by 4 percentage points in the median, but by 19 to 28 in copper, TiN and AuAl₂, and in an earlier test by 38 in VN."}, "notes": ["The spectrum is that of independent particles, without local fields or spin–orbit coupling. The free electrons' damping isn't calculated, but taken as 0.1 eV. The transitions between bands are smeared by 0.1 eV, and their lifetimes, which would smooth peaks and dips, are left out.", "A reflectance is a flat surface's at normal incidence, and the colour is that of its mirror reflection in daylight. They and ε are means over polarisations. The film is free-standing and has that mean ε, and the sunlight is AM1.5G. The sphere is far smaller than the wavelength, and a value for a range is a mean over photon energy.", "The lowest plasmon is taken as the first energy at which ε₁ rises through zero with an ε₂ under 2, or under 5 if that zero is sharp. The strongest peak of energy loss can lie far higher. Over 8 eV ε₁ often grazes zero, so the plasmon can be many eV wide, and another zero could have counted. Its energy hasn't been tested against measurement."], "structure": {"cell": {"a": 14.918, "b": 4.471, "c": 6.44, "beta": 112.45}, "sites": [["Mg", "4i", 0.1119, 0, 0.4355], ["Mg", "4i", 0.1634, 0, 0.9252], ["Mg", "4i", 0.3191, 0, 0.7507], ["Mg", "4i", 0.4776, 0, 0.2282], ["Ir", "2a", 0, 0, 0], ["Pt", "4i", 0.3152, 0, 0.3228]], "relaxed_in": "r²SCAN", "starting_structure": "a calculated one from the Alexandria database"}, "values": {"unscreened_plasma_energy_of_free_electrons_eV": 5.23, "least_unscreened_plasma_energy_over_polarisations_eV": 4.49, "polarisation_of_plasmon_and_onset": "in the direction in which the crystal conducts best", "lowest_plasmon_eV": 13.17, "interband_onset_eV": null, "reflectance_percent": {"450 nm": 56, "550 nm": 61, "633 nm": 68, "650 nm": 69}, "permittivity_at_633_nm": {"ε1": -11, "ε2": 13}, "interband_ε2": {"0.5 eV": 79, "0.75 eV": 41, "1 eV": 36, "1.25 eV": 33, "1.5 eV": 22, "2 eV": 12, "3 eV": 9.8, "5 eV": 3.7}, "plasmonic_quality_−ε1/ε2_at_633_nm": 0.87, "colour_CIELAB": {"L*": 83, "a*": 4, "b*": 5, "C*": 6}, "sunlight_absorbed_by_an_opaque_piece_percent": 30, "daylight_through_a_10_nm_film_percent": 33, "width_of_hyperbolic_range_eV": 0.0, "absorption_of_a_small_sphere_in_water_um2_per_um3": {"400 to 700 nm": 21, "700 to 1350 nm": 3.8}, "mean_interband_ε2_from_800_to_2500_nm": 38}, "ground_state": {"method": "r²SCAN", "program": "dft", "energy_above_hull_meV_per_atom": 29, "magnetic_order": "none"}, "notes_on_the_results": {"notes": ["The free electrons' plasma energy is 5.23 eV (5.6 along b, 5.5 at 11° from c and 4.5 at 33° from a). The plasmon is given for light polarised in the direction in which the crystal conducts best. With the transitions between bands, the lowest plasmon lies at 13.17 eV, where that polarisation's ε₁ rises through zero and ε₂, with the free electrons' part, is 0.87.", "For light polarised in the direction in which the crystal conducts best, the ε₂ of the transitions between bands is already over 1 at 0.3 eV, the lowest energy that is looked at, so no onset is given. A clear window, in which it stays under 1 just above the plasmon, is looked for only where the plasmon lies under 5 eV.", "At 633 nm, depending on the polarisation, the reflectance runs from 64 to 71%, a contrast of 7 points.", "The absorption of a small sphere of it in water has no strong, clear peak between 0.5 and 5 eV, but rises to 135 μm² per μm³ by 5 eV. The sphere's plasmon needs ε₁ near −3.5 and a small ε₂."]}, "run_times": {"this_property": ["r²SCAN single point with independent-particle optics (11 atoms, 320 k-points, 80-point k-mesh for the optics, 143 bands, k·p interpolation between the k-points): 37 s on 16 vCPUs (AMD EPYC)."]}}